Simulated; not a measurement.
{"formula": "Mg3Pd4Bi", "space_group": "R-3m", "property": "electric field gradients and quadrupole couplings", "method": {"name": "r²SCAN", "program": "our DFT code", "known_error": "In our tests on 74 crystals, 83 quadrupole couplings of various elements lay typically 10% from the measured ones, and within 25% four times in five, though small ones can be far off."}, "notes": ["The gradients are for atoms at rest. Vzz is the tensor's principal value of largest size. A coupling is the size of eQVzz/h, for the isotope's tabulated quadrupole moment Q (Stone, IAEA, INDC(NDS)-0833, 2021, and for Bi arXiv:2503.19488). A site's number counts its element's sites in the structure's order. The gradients are calculated with harder PAW data than usual, which can change the gradients at elements other than Bi by about a tenth.", "Spin–orbit coupling is left out, which can move the gradients at and beside Bi. In our tests it moved some heavy elements' by next to nothing, and Bi's in Bi₂Se₃ by over half."], "caution": "Some of these results are doubtful; see the notes after them.", "structure": {"cell": {"a": 4.556, "c": 22.742}, "sites": [["Mg", "3a", 0, 0, 0], ["Mg", "6c", 0, 0, 0.2538], ["Pd", "6c", 0, 0, 0.1183], ["Pd", "6c", 0, 0, 0.372], ["Bi", "3b", 0, 0, 0.5]], "relaxed_in": "r²SCAN", "starting_structure": "a calculated one from the Alexandria database"}, "values": {"sites": {"Mg1": {"Vzz_1e21_V_per_m2": -0.06, "asymmetry": 0.0, "isotope": "25Mg", "quadrupole_coupling_size_MHz": 0.279, "highest_NQR_line_MHz": 0.084}, "Mg2": {"Vzz_1e21_V_per_m2": 0.25, "asymmetry": 0.0, "isotope": "25Mg", "quadrupole_coupling_size_MHz": 1.22, "highest_NQR_line_MHz": 0.366}, "Pd1": {"Vzz_1e21_V_per_m2": 1.16, "asymmetry": 0.0, "isotope": "105Pd", "quadrupole_coupling_size_MHz": 18.5, "highest_NQR_line_MHz": 5.56}, "Pd2": {"Vzz_1e21_V_per_m2": -0.55, "asymmetry": 0.0, "isotope": "105Pd", "quadrupole_coupling_size_MHz": 8.73, "highest_NQR_line_MHz": 2.62}, "Bi": {"Vzz_1e21_V_per_m2": 1.76, "asymmetry": 0.0, "Vzz_axis": "along c (towards a neighbouring Pd)", "isotope": "209Bi", "quadrupole_coupling_size_MHz": 18.0, "highest_NQR_line_MHz": 2.99}}}, "ground_state": {"method": "r²SCAN", "program": "our DFT code", "energy_above_hull_meV_per_atom": 29, "magnetic_order": "none"}, "notes_on_the_results": {"notes": ["By Löwdin's projections, Bi's p orbital along the axis of Vzz holds 1.26 electrons, and the two across it 1.26 each on average. These counts move charge from anions to cations, so they compare only between sites with like neighbours, and to about 0.03 electron. In our tests an imbalance of under 0.2 electron followed the gradient poorly.", "The gradient at Pd1 and Pd2 is what is left of large parts that cancel. In our repeats of gradients over 0.3 × 10²¹ V/m² that passed our other checks, our DFT code's and VASP's sizes differed by over a quarter at 3 of 36 sites of Pd and 12 of 55 of Pt.", "At Mg1, Mg2, Pd1 and Pd2, a coarser mesh of k-points may change the gradient by up to a quarter, or by 0.04 × 10²¹ V/m² where it is small."]}, "run_times": {"this_property": ["Our DFT code, r²SCAN single point with electric field gradients (8 atoms, 2,916 k-points, 800 eV cutoff): 26 s on 16 vCPUs (AMD EPYC).", "Our DFT code, r²SCAN single point with electric field gradients (8 atoms, 1,372 k-points, 800 eV cutoff): 52 s on 4 vCPUs (AMD EPYC).", "Our DFT code, r²SCAN single point (8 atoms, 864 k-points): 20 s on 4 vCPUs (AMD EPYC).", "Together these used 12 vCPU-minutes."]}}